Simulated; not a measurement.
{"formula": "SrAg4Au2", "space_group": "Cmmm", "property": "optical response and colour of a metal", "method": {"name": "r²SCAN", "program": "dft", "known_error": "In our tests on 21 metals, its reflectance near 633 nm missed the measured one by 4 percentage points in the median, but by 19 to 28 in copper, TiN and AuAl₂, and in an earlier test by 38 in VN."}, "notes": ["The spectrum is that of independent particles, without local fields or spin–orbit coupling. The free electrons' damping isn't calculated, but taken as 0.1 eV. The transitions between bands are smeared by 0.1 eV, and their lifetimes, which would smooth peaks and dips, are left out.", "A reflectance is a flat surface's at normal incidence, and the colour is that of its mirror reflection in daylight. They and ε are means over polarisations. The film is free-standing and has that mean ε, and the sunlight is AM1.5G. The sphere is far smaller than the wavelength, and a value for a range is a mean over photon energy.", "r²SCAN puts the filled d bands of Ag and Au too high, so any transitions from them begin too low, in a true metal by some tenths of an eV.", "The lowest plasmon is taken as the first energy at which ε₁ rises through zero with an ε₂ under 2, or under 5 if that zero is sharp. The strongest peak of energy loss can lie far higher."], "values": {"unscreened_plasma_energy_of_free_electrons_eV": 5.7, "least_unscreened_plasma_energy_over_polarisations_eV": 5.25, "polarisation_of_plasmon_and_onset": "along b", "lowest_plasmon_eV": 7.43, "interband_onset_eV": null, "reflectance_percent": {"450 nm": 63, "550 nm": 72, "633 nm": 71, "650 nm": 70}, "permittivity_at_633_nm": {"ε1": -12, "ε2": 12}, "interband_ε2": {"0.5 eV": 71, "0.75 eV": 32, "1 eV": 17, "1.25 eV": 14, "1.5 eV": 17, "2 eV": 11, "3 eV": 3.2, "5 eV": 4.5}, "plasmonic_quality_−ε1/ε2_at_633_nm": 0.98, "colour_CIELAB": {"L*": 88, "a*": -3, "b*": 7, "C*": 7}, "sunlight_absorbed_by_an_opaque_piece_percent": 28, "daylight_through_a_10_nm_film_percent": 40, "width_of_hyperbolic_range_eV": 0.0, "absorption_of_a_small_sphere_in_water_um2_per_um3": {"400 to 700 nm": 40, "700 to 1350 nm": 5.2}, "mean_interband_ε2_from_800_to_2500_nm": 26}, "structure": {"cell": {"a": 4.156, "b": 17.061, "c": 4.156}, "sites": [["Sr", "2a", 0, 0, 0], ["Ag", "4i", 0, 0.309, 0], ["Ag", "4j", 0, 0.1911, 0.5], ["Au", "4j", 0, 0.4205, 0.5]], "relaxed_in": "r²SCAN", "starting_structure": "a calculated one from the Alexandria database"}, "ground_state": {"method": "r²SCAN", "program": "dft", "energy_above_hull_meV_per_atom": 39, "magnetic_order": "none"}, "notes_on_the_results": {"notes": ["The free electrons' plasma energy is 5.70 eV (5.3 along a, 6.4 along b and 5.3 along c). The plasmon is given for light polarised along b, where the crystal conducts best. That polarisation's ε₁ first rises through zero at 4.50 eV, but with an ε₂ of 4.4 that is too damped to count as a plasmon. With such a loss a zero counts only if its width is under a fifth of its energy, and this one's width is more than that energy. The lowest zero that is sharp, or has little loss, is the plasmon at 7.43 eV. By axis, the lowest plasmons are: 7.52 eV (a zero at 3.38 eV is too damped) along a, 7.43 eV (a zero at 4.50 eV is too damped) along b and none under 8 eV (a zero at 3.35 eV is too damped) along c.", "Up to 8 eV, the mean ε₂ of the transitions between bands has a local peak of 5.1 at 4.2 eV. For light polarised along b, the ε₂ of the transitions between bands is already over 1 at 0.3 eV, the lowest energy that is looked at, so no onset is given. A clear window, in which it stays under 1 just above the plasmon, is looked for only where the plasmon lies under 5 eV.", "At 633 nm, by axis, ε is −9.4 + 14i along a, −16 + 6.7i along b and −9.8 + 16i along c. Depending on the polarisation, it reflects 65% along a, 84% along b and 65% along c, a contrast of 19 points.", "Between 0.5 and 5 eV, a small sphere of it in water absorbs with its most prominent peak at 2.99 eV, where its cross-section for each volume is 100 μm² per μm³ and ε is −3.6 + 2.1i for the polarisation that absorbs most. The sphere's plasmon needs ε₁ near −3.5 and a small ε₂.", "From 3.35 eV to 5.05 eV, ε₁ is negative for one polarisation and positive for another, and that is the widest of several such stretches. But to count as hyperbolic it has to be larger in size than ε₂ in both, and no such range is 0.05 eV wide. Within that stretch it comes nearest at 3.61 eV, where ε is 0.46 + 5.3i along a, −0.56 + 4.0i along b and 0.68 + 4.9i along c."]}, "run_times": {"this_property": ["r²SCAN single point with independent-particle optics (7 atoms, 432 k-points, 111 bands, k·p interpolation between the k-points): 1.7 min on 4 vCPUs (AMD EPYC)."]}}